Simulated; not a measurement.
{"formula": "Mg5Ga2Sn2", "space_group": "Cmce", "property": "orbital make-up of the electronic states", "method": {"name": "r²SCAN, with Löwdin's projections of the states", "program": "our DFT code", "known_error": "In our tests on 61 crystals, our DFT code and VASP agreed within 0.05 eV on a centre and 1 point on a share nine times in ten, but another choice of orbitals often changes a share by 10 to 60% of itself, and typically moves a centre by 0.1 eV, or by 0.3 for an early metal's d and 0.7 for a metal's p."}, "notes": ["Our DFT code projects the states on free atoms' orbitals, made orthogonal by Löwdin's method, and our own script averages over energy, so counts and shares are approximate.", "A shell's centre is the mean energy of the middle 80% of its filled states, over all its element's atoms, and its marks are the means around their 10% and 90% points. Its count includes its share of the bonds, so a formally empty shell has one too.", "Energies are from the Fermi level, and states are counted down to −17 eV. A shell may have gaps between its marks, so its centre is a mean and needn't be a level. Weight in a distant band can pull a mark far out, and the centre too.", "Densities of states are of both spins, and are converged to about 5%, except beside narrow peaks and in dips. Those at the Fermi level are averaged over about 0.1 eV, so beside a steep edge they take in its tail.", "The rest of the states lies in shells that aren't named, such as most elements' outer s, or in no orbital, as between the atoms. Most metals' empty p shells aren't projected on, so their neighbours' counts and shares take in part of that weight.", "These states are calculated without spin–orbit coupling, which would split Sn 5p."], "values": {"filled_shells": {"Ga 4s": {"electrons_per_atom": 1.5, "centre_eV": -6.41, "lower_mark_eV": -8.9, "upper_mark_eV": -2.1}, "Ga 4p": {"electrons_per_atom": 3.3, "centre_eV": -2.62, "lower_mark_eV": -6.3, "upper_mark_eV": -0.5}, "Sn 5s": {"electrons_per_atom": 1.8, "centre_eV": -7.05, "lower_mark_eV": -9.0, "upper_mark_eV": -2.6}, "Sn 5p": {"electrons_per_atom": 3.4, "centre_eV": -2.4, "lower_mark_eV": -5.5, "upper_mark_eV": -0.5}}, "states_at_the_fermi_level_per_eV_per_atom": 0.37, "mean_states_per_eV_per_atom_in_ranges_from_the_fermi_level": {"−1.5 to 0 eV": 0.41, "−0.3 to 0 eV": 0.41, "0 to 0.3 eV": 0.35, "0 to 1.5 eV": 0.35}, "shares_at_the_fermi_level_percent": {"Ga 4p": 42, "Sn 5p": 32, "Ga 4s": 4, "Sn 5s": 3, "the rest": 18}, "states_at_the_fermi_level_per_eV_per_atom_of_its_element": {"Ga 4s": 0.07, "Ga 4p": 0.7, "Sn 5s": 0.055, "Sn 5p": 0.54}}, "structure": {"cell": {"a": 16.56, "b": 6.9, "c": 6.911}, "sites": [["Mg", "4a", 0, 0, 0], ["Mg", "16g", 0.1215, 0.1721, 0.3277], ["Ga", "8f", 0, 0.1287, 0.6308], ["Sn", "8d", 0.2292, 0, 0]], "relaxed_in": "r²SCAN", "starting_structure": "a calculated one from the Alexandria database"}, "ground_state": {"method": "r²SCAN", "program": "our DFT code", "energy_above_hull_meV_per_atom": 114, "magnetic_order": "none"}, "notes_on_the_results": {"notes": ["Within 1.5 eV of the Fermi level the density of states, per eV and atom and averaged over about 0.1 eV, is highest (0.47) at −1.10 eV. Within 1.5 eV of the Fermi level it is lowest (0.26) at +0.45 eV."]}, "run_times": {"this_property": ["Our DFT code, r²SCAN single point with density of states (18 atoms, 180 k-points, 1,210-point k-mesh for the density of states): 92 s on 16 vCPUs (Intel Xeon)."]}}